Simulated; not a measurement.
{"formula": "Ba2SiP4", "space_group": "Pnma", "property": "band gap", "method": {"name": "HSE06, without phonons or spin–orbit coupling, but for the values that name the coupling", "program": "dft", "known_error": "In our tests on 150 semiconductors to which it gave 1 to 4 eV, HSE06 missed the measured gap by 0.3 eV on average, and was up to about 1 eV too narrow in ionic ones."}, "notes": ["HSE06's band edges were sought on its k-mesh, at points where the ground state's bands lie at or near their edges, and where its own levels pointed to a narrower gap. So a place that symmetry doesn't fix is usually taken from those bands, and is only rough.", "Coordinates of k are in the reciprocal axes of the conventional cell."], "caution": "The crystal's structure or ground state is in some doubt; see the notes after the results.", "structure": {"cell": {"a": 12.391, "b": 14.637, "c": 8.006}, "sites": [["Ba", "4c", 0.0627, 0.25, 0.2306], ["Ba", "4c", 0.2363, 0.25, 0.7252], ["Ba", "8d", 0.1513, 0.513, 0.8829], ["Si", "8d", 0.04, 0.616, 0.3861], ["P", "8d", 0.0204, 0.6738, 0.1282], ["P", "8d", 0.1, 0.0168, 0.2836], ["P", "8d", 0.1263, 0.1002, 0.5072], ["P", "8d", 0.1621, 0.6727, 0.5711]], "relaxed_in": "r²SCAN+rVV10", "starting_structure": "a calculated one from the Open Quantum Materials Database"}, "values": {"band_gap_eV": 1.8, "gap_type": "indirect", "valence_top_at": "Γ", "conduction_bottom_at": "zone-boundary point k = (0, 0.5, 0.5)", "least_direct_gap_eV": 1.89, "least_direct_gap_at": "near k = (0.06, 0, 0.39)", "band_gap_with_spin_orbit_eV": 1.8}, "ground_state": {"method": "r²SCAN+rVV10", "program": "dft", "energy_above_hull_meV_per_atom": 11, "band_gap_eV": 1.35, "magnetic_order": "none"}, "notes_on_the_results": {"notes": ["Spin–orbit coupling doesn't change the gap in r²SCAN on this structure, and so is taken not to change HSE06's.", "The remaining notes are on the crystal's structure and ground state.", "The crystal lies 11 meV per atom above another structure of this formula, one from our own calculations in space group I-42d."]}, "run_times": {"this_property": ["HSE06 single point with band energies (56 atoms, 4 k-points, bands at 7 k-points): 58 s on 32 vCPUs (AMD EPYC).", "r²SCAN single point, 2 runs (56 atoms): 13 s (12 k-points) and 22 s (45 k-points) on 16 vCPUs (AMD EPYC).", "r²SCAN single point with band energies, 4 runs (56 atoms, 12 k-points): from 30 s (bands at 17 k-points) to 72 s (bands at 53 k-points) on 16 vCPUs (AMD EPYC), summing to 3.0 min.", "r²SCAN+SOC single point with band energies (56 atoms, 12 k-points, with a search for the band edges over many further k-points): 2.4 min on 16 vCPUs (AMD EPYC).", "Together these used 2.1 vCPU-hours.", "Of these, the runs added for a study of the band edges with spin–orbit coupling (methods run: r²SCAN, r²SCAN+SOC) used 97 vCPU-minutes.", "A calculation may also rest on runs that weren't added for it."]}}